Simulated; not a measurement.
{"formula": "K2AgCr2O8·2H2O", "space_group": "P-1", "property": "band gap", "method": {"name": "HSE06, without phonons or spin–orbit coupling", "program": "dft", "known_error": "We have no test on such magnets, and in our tests on 44 magnetic insulators of 3d metals HSE06 missed the measured gap by 0.7 eV on average."}, "notes": ["Whether the gap is direct is judged in the zone of the magnetic cell, which is twice as large as the crystal's primitive cell and folds its bands.", "The remaining notes are on the crystal's structure and ground state.", "r²SCAN can choose the wrong magnetic order, or give one to a crystal that really has none."], "values": {"band_gap_eV": 2.29, "gap_type": "indirect", "least_direct_gap_eV": 2.32, "sizes_of_the_largest_moments_within_atomic_spheres_μB": {"Ag": 0.55}}, "structure": {"cell": {"a": 6.056, "b": 6.191, "c": 7.438, "alpha": 109.07, "beta": 95.82, "gamma": 108}, "sites": [["K", "2i", 0.3596, 0.7001, 0.2396], ["Ag", "1a", 0, 0, 0], ["Cr", "2i", 0.3007, 0.6533, 0.756], ["O", "2i", 0.0752, 0.9743, 0.2829], ["O", "2i", 0.084, 0.682, 0.8767], ["O", "2i", 0.2263, 0.3598, 0.6176], ["O", "2i", 0.337, 0.8187, 0.6255], ["O", "2i", 0.4522, 0.2652, 0.0864], ["H", "2i", 0.0566, 0.1439, 0.6902], ["H", "2i", 0.1233, 0.1331, 0.3944]], "relaxed_in": "r²SCAN", "starting_structure": "a calculated one from the Open Quantum Materials Database"}, "ground_state": {"method": "r²SCAN", "program": "dft", "energy_above_hull_meV_per_atom": 9, "band_gap_eV": 0.95, "magnetic_order": "antiferromagnetic"}, "run_times": {"this_property": ["HSE06 single point with band energies (38 atoms, 18 k-points, bands at 8 k-points, spin-polarised): 2.3 min on 16 vCPUs (Intel Xeon)."]}}